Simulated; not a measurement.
{"formula": "KInPu2Cl8", "space_group": "P2/m", "property": "effective masses", "method": {"name": "r²SCAN+rVV10 without spin–orbit coupling or phonons, as the bare bands' conductivity masses, averaged over each edge's carriers at 300 K", "program": "The DFT code and BoltzTraP2 26.3.1"}, "notes": ["A carrier's mass is the harmonic mean over directions.", "The distance to the next band is the least at one k-point, among the states within 0.1 eV of the edge.", "A density-of-states mass is that of one band with both spins which would hold as many carriers.", "The moments are held in their order, which a real crystal may have lost at 300 K. Another order, even of nearly the same energy, can halve or double a heavy mass.", "Values are capped at 50 mₑ. A heavier mass is only rough, and the interpolation's noise can make it far too light.", "In reality an actinide's 5f bands are much changed by spin–orbit coupling and by correlation, which are left out, so the figures for any edge that is made of them are only a rough guide.", "Coordinates of k are in the reciprocal axes of the conventional cell.", "The remaining notes are on the crystal's structure and ground state.", "A partly filled 5f shell has several states in r²SCAN, and a calculation can end in one that is up to 0.1 eV per atom above the lowest, with another gap and another ranking of the magnetic orders.", "r²SCAN puts the filled 5f levels of plutonium too high and the empty ones too low, so the real gap may be much wider than r²SCAN's, as it was by 1.5 to 2 eV in our tests of three dioxides.", "r²SCAN+rVV10 can choose the wrong magnetic order, or give one to a crystal that really has none."], "caution": "Some of these results are doubtful; see the notes after them.", "structure": {"cell": {"a": 4.742, "b": 9.535, "c": 7.364, "beta": 91.02}, "sites": [["K", "1a", 0, 0, 0], ["In", "1b", 0, 0.5, 0], ["Pu", "2l", 0.5, 0.2494, 0.5], ["Cl", "2m", 0.4928, 0, 0.72], ["Cl", "2n", 0.4924, 0.5, 0.7169], ["Cl", "4o", 0.0021, 0.2488, 0.2803]], "relaxed_in": "r²SCAN+rVV10", "starting_structure": "a calculated one from the Alexandria database"}, "values": {"electron_mass_mₑ": 15, "electron_masses_by_direction_mₑ": {"normal to the bc plane": 9.8, "along b": 11, "along c": "over 50"}, "electron_density_of_states_mass_mₑ": 7.5, "effective_density_of_conduction_states_at_300_K_per_cm3": 5.1e+20, "conduction_bottom_at": "zone-boundary point k = (0.5, 0, −0.5)", "distance_to_the_next_conduction_band_of_its_spin_eV": 0.0, "distance_to_the_conduction_bottom_of_the_other_spin_eV": 1.63, "hole_mass_mₑ": 3.3, "hole_masses_by_direction_mₑ": {"at 18° from c": 1.4, "at 18° from the normal to the bc plane": 6.7, "along b": 17}, "hole_density_of_states_mass_mₑ": 2.5, "effective_density_of_valence_states_at_300_K_per_cm3": 9.9e+19, "valence_top_at": "zone-boundary point k = (0, 0, 0.5)", "distance_to_the_next_valence_band_of_its_spin_eV": 0.08, "distance_to_the_valence_top_of_the_other_spin_eV": 0.31}, "ground_state": {"method": "r²SCAN+rVV10", "program": "dft", "energy_above_hull_meV_per_atom": 49, "magnetic_order": "ferromagnetic", "kind_of_order_is_decided_in_this_method": false}, "notes_on_the_results": {"notes": ["Electrons, whose edge lies at the zone-boundary point k = (0.5, 0, −0.5): 9.77 mₑ normal to the bc plane, 11.1 along b and 160 along c, with a harmonic mean of 15.1. Their density-of-states mass, that of one band with both spins which would hold as many carriers as all their valleys do, is 7.46 mₑ. At the edge's own wavevector, the next band of its spin lies 0.08 eV higher. Among the states within 0.1 eV of the edge, that vertical distance falls to zero. The other spin's edge lies about 1.63 eV higher.", "HSE06 puts the valence top at zone-boundary point k = (0, 0.5, 0.5), so the holes' masses may differ from these.", "The gap of these bands, 0.67 eV, is well under HSE06's, 2.27, so their edges may be other states than the real ones, or have other shapes.", "The remaining notes are on the crystal's structure and ground state.", "The crystal's relaxation moved far from the starting structure.", "The ground state's moments on plutonium are the spins alone, without the orbital moments that spin–orbit coupling brings. The real moments on plutonium, and their order, may be quite different, or they may vanish.", "The magnetic order is undecided, since the states that were compared may fill their orbitals differently."], "on_the_method": {"known_error": "We have no test on magnets or on bands as narrow as its electrons' and holes', whose masses depend strongly on the functional, and whose real carriers often hop as small polarons."}}, "run_times": {"this_property": ["r²SCAN+rVV10 single point with band energies, 5 runs (12 atoms, 120 k-points, spin-polarised): from 95 s to 4.5 min (both of those: bands at 320 k-points) on 16 vCPUs, summing to 15 min.", "BoltzTraP2, band interpolation and Boltzmann transport (12 atoms, 10 bands, 560 irreducible k-points): 5 s on 4 vCPUs (AMD EPYC).", "Together these used 4.1 vCPU-hours."]}}